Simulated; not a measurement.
{"formula": "Gd", "space_group": "P6_3/mmc", "property": "relaxed structure and ground state", "method": {"name": "B3LYP", "program": "dft", "in_general": "The crystal is relaxed with density functional theory in a plane-wave PAW code, using B3LYP, a hybrid functional that was fitted to molecules, with a fifth of exact exchange, with spin. DFT starts from a learned potential's guess (PET-MAD or PET-OMat) where that lies near the starting structure, and from the starting structure too where the guess goes far. A few collinear magnetic orders are tried wherever a moment survives, and the relaxation keeps the starting symmetry unless such an order lowers it. All this is at 0 K, for perfectly ordered crystals, without zero-point energy, spin–orbit coupling, a Hubbard U or long-range dispersion forces. Here r²SCAN relaxes each crystal first and searches its magnetic orders. B3LYP then relaxes it again on a coarser k-mesh, and its energy is corrected to the usual mesh by the change that r²SCAN shows between the two. In HSE06, where we tested it, that leaves an error of about 2 meV per atom in an insulator, and up to 20 in a metal. Where both functionals give a crystal no moments and a gap of over 0.15 eV, and r²SCAN shows that the coarser mesh displaces its structure, that is corrected in the same way."}, "notes": ["B3LYP began from r²SCAN's result, and ran on a coarser k-mesh. Its energy is corrected to the usual mesh by the change that r²SCAN shows between the two, which in a metal leaves it uncertain by 5 to 20 meV per atom."], "values": {"volume_Å3_per_atom": 35.22, "density_g_per_cm3": 7.41, "formation_energy_eV_per_atom": -0.003, "band_gap_eV": 0.0, "magnetic_order": "ferromagnetic", "net_spin_moment_μB_per_formula_unit": 7.86, "largest_atomic_spin_moment_μB": 7.54}, "structure": {"cell": {"a": 3.693, "c": 5.962}, "sites": [["Gd", "2c", "1/3", "2/3", 0.25]], "relaxed_in": "B3LYP", "starting_structure": "a measured one from the Crystallography Open Database", "before_relaxation": {"space_group": "P6_3/mmc", "cell": {"a": 3.636, "c": 5.783}, "sites": [["Gd", "2c", "1/3", "2/3", 0.25]]}}, "measured": ["Measured at an unlisted temperature: a = 3.636 Å and c = 5.783 Å (Spedding et al., Acta Crystallographica, 1956; COD 9010991). The relaxed volume is 6.3% larger."], "notes_on_the_results": {"notes": ["Relaxed Gd: space group P6_3/mmc, 2 atoms in the primitive cell, 35.22 Å³ per atom, 7.41 g/cm³", "Neighbours: Gd has 12 Gd (6 at 3.67 and 6 at 3.69 Å) [anticuboctahedron].", "Formation energy: −0.003 eV per atom, from ferromagnetic hcp Gd (space group P6_3/mmc).", "Magnetism: ferromagnetic, with a net moment of 7.86 μB per formula unit (μ₀M = 2.600 T). The moments within atomic spheres, whose radii are about 0.4 of each atom's shortest bond and so grow with it, are Gd 7.54 μB. r²SCAN searched the magnetic orders from seven collinear starts, and its best with opposed spins was then relaxed in B3LYP too. In B3LYP that lies 24 meV per Gd above parallel spins, give or take 20 on these k-meshes. In r²SCAN itself, the best order with opposed spins lies 6.0 meV per Gd above parallel spins.", "r²SCAN had relaxed the crystal to 33.88 Å³ per atom.", "Band gap (B3LYP): none, so it is a metal."]}, "run_times": {"this_calculation": ["r²SCAN single point, 10 runs (spin-polarised): from 8 s (2 atoms, 196 k-points) to 88 s (4 atoms, 504 k-points, light settings) on 4 vCPUs, summing to 4.4 min.", "r²SCAN single point, 3 runs (spin-polarised): from 14 s (4 atoms, 576 k-points, light settings) to 20 s (8 atoms, 252 k-points, light settings) on 16 vCPUs, summing to 48 s.", "r²SCAN relaxation (2 atoms, 1,764 k-points, spin-polarised, 4 steps): 42 s on 4 vCPUs (Intel Xeon).", "r²SCAN relaxation, 4 runs (spin-polarised): from 19 s (2 atoms, 3,888 k-points, 3 steps) to 71 s (4 atoms, 1,944 k-points, 6 steps) on 16 vCPUs (Intel Xeon), summing to 2.4 min.", "B3LYP single point, 4 runs (spin-polarised): from 71 s (2 atoms, 968 k-points) to 5.4 min (4 atoms, 484 k-points) on 16 vCPUs, summing to 12 min.", "PBEsol+U single point, 4 runs (spin-polarised): from 3 s (2 atoms, 48 k-points) to 8 s (4 atoms, 36 k-points) on 4 vCPUs (Intel Xeon), summing to 19 s.", "PBEsol+U search for the lowest filling of the orbitals, 2 runs (spin-polarised, light settings): 3 s (2 atoms, 48 k-points) and 21 s (4 atoms, 36 k-points) on 4 vCPUs (Intel Xeon).", "B3LYP relaxation, 2 runs (spin-polarised, 4 steps): 6.0 min (2 atoms, 968 k-points) and 13 min (4 atoms, 484 k-points) on 16 vCPUs (AMD EPYC).", "Together these used 9.6 vCPU-hours."]}}